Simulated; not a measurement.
{"series": "the step X–H + H₂O → X–OH + H₂ (X is the site's own atom), at the dangling bonds in a stack of GeO₂ on Ge(001)", "what_changes": "the site", "about": "These values are gathered from the members' own records, and the series may have further members that aren't given here. A pair of members is compared in the methods that have both. The methods disagree on it if two put it in opposite orders, each by more than any stated margin, and it's otherwise too close to tell if one is within that margin. Signs are counted likewise. A percentage is null where the mean size is within the margin. Agreement between methods doesn't show that they're right.", "quantities": [{"quantity": "the barrier from the start, in eV", "methods_and_checks": ["Plane-wave PAW DFT, with waves that fade out about a cutoff of 510 eV and end at 561, the one k-point (¼, ¼, ¼) and 0.01 eV of Gaussian smearing. A learned potential proposed each route, and r²SCAN and HSE06 each relaxed its ends and its elastic band, unless a member's note says otherwise. The other hybrids are single points on HSE06's path, and the other functionals on r²SCAN's. Each member has its own lowest route, so the partner atoms can differ, as well as what the series changes. A route has a start and an end. Each is this route's own local minimum, with the reactants or the products side by side, and their lowest form can lie well under it. Against 10 measured activation energies of H₂'s reaction with dangling bonds and of the H's loss, with zero-point terms, HSE06 was 0.35 eV off on average (16% of their size). That missed our marks, but beat predicting no change between like cases. The others' mean misses were: HISS 0.36 eV (17%), r²SCAN 0.39 eV (18%). At the Si and Ge of a channel, its barriers counted from H₂ in the gas were on average 0.33 eV too low (21%), and its energies to free an H atom 0.48 eV too high (18%). Some of the measured barriers count from H₂ dissolved in the oxide, which could move that first error by 0.1 eV (6%) either way. Those are all in Si, SiGe, SiC or SiO₂, and no other material's, passivant's or step's energy was checked."], "members": [{"member": "a dangling bond on Ge, backed by three Ge, at H101, 1.5 Å into the Ge from interface 2, Ge(001) under GeO₂", "note": "In r²SCAN another route's end, with the products placed otherwise, lies 0.25 eV under this one's, so the barrier from there is that much higher.", "HSE06": 1.93, "HISS": 2.18, "r²SCAN": 1.86, "r²SCAN+rVV10": 1.85, "RPBE": 1.68}, {"member": "a dangling bond on Ge, backed by three Ge, at H98, 0.9 Å into the Ge from interface 1, Ge(001) under GeO₂", "note": "In r²SCAN another route's end, with the products placed otherwise, lies 0.64 eV under this one's, so the barrier from there is that much higher.", "HSE06": 1.78, "HISS": 1.93, "r²SCAN": 1.76, "r²SCAN+rVV10": 1.75, "RPBE": 1.76}, {"member": "a dangling bond on Ge, backed by three O, at H104, 3.7 Å into the amorphous GeO₂ from interface 2, Ge(001) under GeO₂", "note": "In r²SCAN another route's end, with the products placed otherwise, lies 0.27 eV under this one's, so the barrier from there is that much higher.", "HSE06": 2.37, "HISS": 2.45, "r²SCAN": 2.21, "r²SCAN+rVV10": 2.17, "RPBE": 2.6}, {"member": "a dangling bond on Ge, backed by two Ge and one O, at H99, 0.9 Å into the Ge from interface 1, Ge(001) under GeO₂", "note": "In HSE06 and r²SCAN the program warned that an end may lie above its minimum, which would make the barrier from it too low. In HSE06 the path from the end has to climb at least 1.55 eV out of a well past the top, which is more than its barrier. So no rate is given that way. In HSE06 the path passes a well of at least 1.55 eV, so it is more than one step, and only one of its tops was climbed. In HSE06 the path dips at least 1.24 eV under its start on that side of the top, so the barrier from that dip is higher. In r²SCAN the path from the end has to climb at least 1.47 eV out of a well past the top, which is more than its barrier. So no rate is given that way. In r²SCAN the path passes a well of at least 1.47 eV, so it is more than one step, and only one of its tops was climbed. In r²SCAN the path dips at least 1.26 eV under its start on that side of the top, so the barrier from that dip is higher. In r²SCAN another route's end, with the products placed otherwise, lies 0.61 eV under this one's, so the barrier from there is that much higher.", "HSE06": 0.99, "HISS": 1.23, "r²SCAN": 0.87, "r²SCAN+rVV10": 0.85, "RPBE": 0.69}], "agreement": {"margin": 0.05, "all methods": {"on_each_member's_sign": {"agree": 4, "disagree": 0}, "on_each_pair's_order": {"agree": 5, "disagree": 1}}, "HISS against HSE06": {"on_each_member's_sign": {"agree": 4, "disagree": 0}, "on_each_pair's_order": {"agree": 6, "disagree": 0}, "mean_difference": 0.18, "mean_absolute_difference_as_percent_of_the_mean_size": 10.2, "mean_absolute_difference_in_changes_between_members_as_percent_of_their_mean_size": 14.0}, "r²SCAN against HSE06": {"on_each_member's_sign": {"agree": 4, "disagree": 0}, "on_each_pair's_order": {"agree": 6, "disagree": 0}, "mean_difference": -0.0925, "mean_absolute_difference_as_percent_of_the_mean_size": 5.2, "mean_absolute_difference_in_changes_between_members_as_percent_of_their_mean_size": 11.0}, "r²SCAN+rVV10 against HSE06": {"on_each_member's_sign": {"agree": 4, "disagree": 0}, "on_each_pair's_order": {"agree": 6, "disagree": 0}, "mean_difference": -0.113, "mean_absolute_difference_as_percent_of_the_mean_size": 6.4, "mean_absolute_difference_in_changes_between_members_as_percent_of_their_mean_size": 13.3}, "RPBE against HSE06": {"on_each_member's_sign": {"agree": 4, "disagree": 0}, "on_each_pair's_order": {"agree": 5, "disagree": 1}, "mean_difference": -0.085, "mean_absolute_difference_as_percent_of_the_mean_size": 11.3, "mean_absolute_difference_in_changes_between_members_as_percent_of_their_mean_size": 42.4}}}, {"quantity": "the reverse barrier, in eV", "methods_and_checks": ["Plane-wave PAW DFT, with waves that fade out about a cutoff of 510 eV and end at 561, the one k-point (¼, ¼, ¼) and 0.01 eV of Gaussian smearing. A learned potential proposed each route, and r²SCAN and HSE06 each relaxed its ends and its elastic band, unless a member's note says otherwise. The other hybrids are single points on HSE06's path, and the other functionals on r²SCAN's. Each member has its own lowest route, so the partner atoms can differ, as well as what the series changes. A route has a start and an end. Each is this route's own local minimum, with the reactants or the products side by side, and their lowest form can lie well under it. Against 10 measured activation energies of H₂'s reaction with dangling bonds and of the H's loss, with zero-point terms, HSE06 was 0.35 eV off on average (16% of their size). That missed our marks, but beat predicting no change between like cases. The others' mean misses were: HISS 0.36 eV (17%), r²SCAN 0.39 eV (18%). At the Si and Ge of a channel, its barriers counted from H₂ in the gas were on average 0.33 eV too low (21%), and its energies to free an H atom 0.48 eV too high (18%). Some of the measured barriers count from H₂ dissolved in the oxide, which could move that first error by 0.1 eV (6%) either way. Those are all in Si, SiGe, SiC or SiO₂, and no other material's, passivant's or step's energy was checked."], "members": [{"member": "a dangling bond on Ge, backed by three Ge, at H101, 1.5 Å into the Ge from interface 2, Ge(001) under GeO₂", "note": "In r²SCAN another route's end, with the products placed otherwise, lies 0.25 eV under this one's, so the barrier from there is that much higher.", "HSE06": 1.51, "HISS": 1.76, "r²SCAN": 1.51, "r²SCAN+rVV10": 1.5, "RPBE": 1.25}, {"member": "a dangling bond on Ge, backed by three Ge, at H98, 0.9 Å into the Ge from interface 1, Ge(001) under GeO₂", "note": "In r²SCAN another route's end, with the products placed otherwise, lies 0.64 eV under this one's, so the barrier from there is that much higher.", "HSE06": 0.76, "HISS": 0.86, "r²SCAN": 0.74, "r²SCAN+rVV10": 0.72, "RPBE": 0.74}, {"member": "a dangling bond on Ge, backed by three O, at H104, 3.7 Å into the amorphous GeO₂ from interface 2, Ge(001) under GeO₂", "note": "In r²SCAN another route's end, with the products placed otherwise, lies 0.27 eV under this one's, so the barrier from there is that much higher.", "HSE06": 1.65, "HISS": 1.8, "r²SCAN": 1.62, "r²SCAN+rVV10": 1.61, "RPBE": 1.68}, {"member": "a dangling bond on Ge, backed by two Ge and one O, at H99, 0.9 Å into the Ge from interface 1, Ge(001) under GeO₂", "note": "In HSE06 and r²SCAN the program warned that an end may lie above its minimum, which would make the barrier from it too low. In HSE06 the path from the end has to climb at least 1.55 eV out of a well past the top, which is more than its barrier. So no rate is given that way. In HSE06 the path passes a well of at least 1.55 eV, so it is more than one step, and only one of its tops was climbed. In HSE06 the path dips at least 1.24 eV under its start on that side of the top, so the barrier from that dip is higher. In r²SCAN the path from the end has to climb at least 1.47 eV out of a well past the top, which is more than its barrier. So no rate is given that way. In r²SCAN the path passes a well of at least 1.47 eV, so it is more than one step, and only one of its tops was climbed. In r²SCAN the path dips at least 1.26 eV under its start on that side of the top, so the barrier from that dip is higher. In r²SCAN another route's end, with the products placed otherwise, lies 0.61 eV under this one's, so the barrier from there is that much higher.", "HSE06": 0.58, "HISS": 0.74, "r²SCAN": 0.51, "r²SCAN+rVV10": 0.5, "RPBE": 0.44}], "agreement": {"margin": 0.05, "all methods": {"on_each_member's_sign": {"agree": 4, "disagree": 0}, "on_each_pair's_order": {"agree": 5, "disagree": 0, "too_close_to_tell": 1}}, "HISS against HSE06": {"on_each_member's_sign": {"agree": 4, "disagree": 0}, "on_each_pair's_order": {"agree": 5, "disagree": 0, "too_close_to_tell": 1}, "mean_difference": 0.165, "mean_absolute_difference_as_percent_of_the_mean_size": 14.7, "mean_absolute_difference_in_changes_between_members_as_percent_of_their_mean_size": 11.6}, "r²SCAN against HSE06": {"on_each_member's_sign": {"agree": 4, "disagree": 0}, "on_each_pair's_order": {"agree": 6, "disagree": 0}, "mean_difference": -0.03, "mean_absolute_difference_as_percent_of_the_mean_size": 2.7, "mean_absolute_difference_in_changes_between_members_as_percent_of_their_mean_size": 5.6}, "r²SCAN+rVV10 against HSE06": {"on_each_member's_sign": {"agree": 4, "disagree": 0}, "on_each_pair's_order": {"agree": 6, "disagree": 0}, "mean_difference": -0.0425, "mean_absolute_difference_as_percent_of_the_mean_size": 3.8, "mean_absolute_difference_in_changes_between_members_as_percent_of_their_mean_size": 5.3}, "RPBE against HSE06": {"on_each_member's_sign": {"agree": 4, "disagree": 0}, "on_each_pair's_order": {"agree": 6, "disagree": 0}, "mean_difference": -0.0975, "mean_absolute_difference_as_percent_of_the_mean_size": 10.0, "mean_absolute_difference_in_changes_between_members_as_percent_of_their_mean_size": 25.0}}}, {"quantity": "the reaction energy, in eV", "methods_and_checks": ["Plane-wave PAW DFT, with waves that fade out about a cutoff of 510 eV and end at 561, the one k-point (¼, ¼, ¼) and 0.01 eV of Gaussian smearing. A learned potential proposed each route, and r²SCAN and HSE06 each relaxed its ends and its elastic band, unless a member's note says otherwise. The other hybrids are single points on HSE06's path, and the other functionals on r²SCAN's. Each member has its own lowest route, so the partner atoms can differ, as well as what the series changes. A route has a start and an end. Each is this route's own local minimum, with the reactants or the products side by side, and their lowest form can lie well under it. Against 10 measured activation energies of H₂'s reaction with dangling bonds and of the H's loss, with zero-point terms, HSE06 was 0.35 eV off on average (16% of their size). That missed our marks, but beat predicting no change between like cases. The others' mean misses were: HISS 0.36 eV (17%), r²SCAN 0.39 eV (18%). At the Si and Ge of a channel, its barriers counted from H₂ in the gas were on average 0.33 eV too low (21%), and its energies to free an H atom 0.48 eV too high (18%). Some of the measured barriers count from H₂ dissolved in the oxide, which could move that first error by 0.1 eV (6%) either way. Those are all in Si, SiGe, SiC or SiO₂, and no other material's, passivant's or step's energy was checked."], "members": [{"member": "a dangling bond on Ge, backed by three Ge, at H101, 1.5 Å into the Ge from interface 2, Ge(001) under GeO₂", "note": "In r²SCAN another route's end, with the products placed otherwise, lies 0.25 eV under this one's, so the barrier from there is that much higher.", "HSE06": 0.42, "HISS": 0.41, "r²SCAN": 0.35, "r²SCAN+rVV10": 0.35, "RPBE": 0.43}, {"member": "a dangling bond on Ge, backed by three Ge, at H98, 0.9 Å into the Ge from interface 1, Ge(001) under GeO₂", "note": "In r²SCAN another route's end, with the products placed otherwise, lies 0.64 eV under this one's, so the barrier from there is that much higher.", "HSE06": 1.02, "HISS": 1.07, "r²SCAN": 1.02, "r²SCAN+rVV10": 1.03, "RPBE": 1.02}, {"member": "a dangling bond on Ge, backed by three O, at H104, 3.7 Å into the amorphous GeO₂ from interface 2, Ge(001) under GeO₂", "note": "In r²SCAN another route's end, with the products placed otherwise, lies 0.27 eV under this one's, so the barrier from there is that much higher.", "HSE06": 0.72, "HISS": 0.66, "r²SCAN": 0.59, "r²SCAN+rVV10": 0.56, "RPBE": 0.92}, {"member": "a dangling bond on Ge, backed by two Ge and one O, at H99, 0.9 Å into the Ge from interface 1, Ge(001) under GeO₂", "note": "In HSE06 and r²SCAN the program warned that an end may lie above its minimum, which would make the barrier from it too low. In HSE06 the path from the end has to climb at least 1.55 eV out of a well past the top, which is more than its barrier. So no rate is given that way. In HSE06 the path passes a well of at least 1.55 eV, so it is more than one step, and only one of its tops was climbed. In HSE06 the path dips at least 1.24 eV under its start on that side of the top, so the barrier from that dip is higher. In r²SCAN the path from the end has to climb at least 1.47 eV out of a well past the top, which is more than its barrier. So no rate is given that way. In r²SCAN the path passes a well of at least 1.47 eV, so it is more than one step, and only one of its tops was climbed. In r²SCAN the path dips at least 1.26 eV under its start on that side of the top, so the barrier from that dip is higher. In r²SCAN another route's end, with the products placed otherwise, lies 0.61 eV under this one's, so the barrier from there is that much higher.", "HSE06": 0.41, "HISS": 0.49, "r²SCAN": 0.36, "r²SCAN+rVV10": 0.36, "RPBE": 0.24}], "agreement": {"margin": 0.05, "all methods": {"on_each_member's_sign": {"agree": 4, "disagree": 0}, "on_each_pair's_order": {"agree": 5, "disagree": 1}}, "HISS against HSE06": {"on_each_member's_sign": {"agree": 4, "disagree": 0}, "on_each_pair's_order": {"agree": 5, "disagree": 0, "too_close_to_tell": 1}, "mean_difference": 0.015, "mean_absolute_difference_as_percent_of_the_mean_size": 7.8, "mean_absolute_difference_in_changes_between_members_as_percent_of_their_mean_size": 22.5}, "r²SCAN against HSE06": {"on_each_member's_sign": {"agree": 4, "disagree": 0}, "on_each_pair's_order": {"agree": 5, "disagree": 0, "too_close_to_tell": 1}, "mean_difference": -0.0625, "mean_absolute_difference_as_percent_of_the_mean_size": 9.7, "mean_absolute_difference_in_changes_between_members_as_percent_of_their_mean_size": 19.2}, "r²SCAN+rVV10 against HSE06": {"on_each_member's_sign": {"agree": 4, "disagree": 0}, "on_each_pair's_order": {"agree": 5, "disagree": 0, "too_close_to_tell": 1}, "mean_difference": -0.0675, "mean_absolute_difference_as_percent_of_the_mean_size": 11.3, "mean_absolute_difference_in_changes_between_members_as_percent_of_their_mean_size": 24.9}, "RPBE against HSE06": {"on_each_member's_sign": {"agree": 4, "disagree": 0}, "on_each_pair's_order": {"agree": 5, "disagree": 0, "too_close_to_tell": 1}, "mean_difference": 0.01, "mean_absolute_difference_as_percent_of_the_mean_size": 14.8, "mean_absolute_difference_in_changes_between_members_as_percent_of_their_mean_size": 52.6}}}, {"quantity": "the top's height over the separated reactants, with the site neutral, any molecule in the gas and any carrier at the band edge of Ge, in eV", "methods_and_checks": ["Plane-wave PAW DFT, with waves that fade out about a cutoff of 510 eV and end at 561, the one k-point (¼, ¼, ¼) and 0.01 eV of Gaussian smearing. A learned potential proposed each route, and r²SCAN and HSE06 each relaxed its ends and its elastic band, unless a member's note says otherwise. The other hybrids are single points on HSE06's path, and the other functionals on r²SCAN's. Each member has its own lowest route, so the partner atoms can differ, as well as what the series changes. A route has a start and an end. Each is this route's own local minimum, with the reactants or the products side by side, and their lowest form can lie well under it. Against 10 measured activation energies of H₂'s reaction with dangling bonds and of the H's loss, with zero-point terms, HSE06 was 0.35 eV off on average (16% of their size). That missed our marks, but beat predicting no change between like cases. The others' mean misses were: HISS 0.36 eV (17%), r²SCAN 0.39 eV (18%). At the Si and Ge of a channel, its barriers counted from H₂ in the gas were on average 0.33 eV too low (21%), and its energies to free an H atom 0.48 eV too high (18%). Some of the measured barriers count from H₂ dissolved in the oxide, which could move that first error by 0.1 eV (6%) either way. Those are all in Si, SiGe, SiC or SiO₂, and no other material's, passivant's or step's energy was checked."], "members": [{"member": "a dangling bond on Ge, backed by three Ge, at H101, 1.5 Å into the Ge from interface 2, Ge(001) under GeO₂", "note": "In r²SCAN another route's end, with the products placed otherwise, lies 0.25 eV under this one's, so the barrier from there is that much higher.", "HSE06": 1.98, "HISS": 2.18, "r²SCAN": 1.66, "r²SCAN+rVV10": 1.43, "RPBE": 2.1}, {"member": "a dangling bond on Ge, backed by three Ge, at H98, 0.9 Å into the Ge from interface 1, Ge(001) under GeO₂", "note": "In r²SCAN another route's end, with the products placed otherwise, lies 0.64 eV under this one's, so the barrier from there is that much higher.", "HSE06": 1.85, "HISS": 1.94, "r²SCAN": 1.59, "r²SCAN+rVV10": 1.37, "RPBE": 2.21}, {"member": "a dangling bond on Ge, backed by three O, at H104, 3.7 Å into the amorphous GeO₂ from interface 2, Ge(001) under GeO₂", "note": "In r²SCAN another route's end, with the products placed otherwise, lies 0.27 eV under this one's, so the barrier from there is that much higher.", "HSE06": 1.96, "HISS": 2.02, "r²SCAN": 1.65, "r²SCAN+rVV10": 1.43, "RPBE": 2.39}, {"member": "a dangling bond on Ge, backed by two Ge and one O, at H99, 0.9 Å into the Ge from interface 1, Ge(001) under GeO₂", "note": "In HSE06 and r²SCAN the program warned that an end may lie above its minimum, which would make the barrier from it too low. In HSE06 the path from the end has to climb at least 1.55 eV out of a well past the top, which is more than its barrier. So no rate is given that way. In HSE06 the path passes a well of at least 1.55 eV, so it is more than one step, and only one of its tops was climbed. In HSE06 the path dips at least 1.24 eV under its start on that side of the top, so the barrier from that dip is higher. In r²SCAN the path from the end has to climb at least 1.47 eV out of a well past the top, which is more than its barrier. So no rate is given that way. In r²SCAN the path passes a well of at least 1.47 eV, so it is more than one step, and only one of its tops was climbed. In r²SCAN the path dips at least 1.26 eV under its start on that side of the top, so the barrier from that dip is higher. In r²SCAN another route's end, with the products placed otherwise, lies 0.61 eV under this one's, so the barrier from there is that much higher.", "HSE06": 1.48, "HISS": 1.62, "r²SCAN": 1.13, "r²SCAN+rVV10": 0.91, "RPBE": 1.74}], "agreement": {"margin": 0.05, "all methods": {"on_each_member's_sign": {"agree": 4, "disagree": 0}, "on_each_pair's_order": {"agree": 4, "disagree": 2}}, "HISS against HSE06": {"on_each_member's_sign": {"agree": 4, "disagree": 0}, "on_each_pair's_order": {"agree": 5, "disagree": 0, "too_close_to_tell": 1}, "mean_difference": 0.123, "mean_absolute_difference_as_percent_of_the_mean_size": 6.7, "mean_absolute_difference_in_changes_between_members_as_percent_of_their_mean_size": 29.2}, "r²SCAN against HSE06": {"on_each_member's_sign": {"agree": 4, "disagree": 0}, "on_each_pair's_order": {"agree": 5, "disagree": 0, "too_close_to_tell": 1}, "mean_difference": -0.31, "mean_absolute_difference_as_percent_of_the_mean_size": 17.1, "mean_absolute_difference_in_changes_between_members_as_percent_of_their_mean_size": 17.4}, "r²SCAN+rVV10 against HSE06": {"on_each_member's_sign": {"agree": 4, "disagree": 0}, "on_each_pair's_order": {"agree": 5, "disagree": 0, "too_close_to_tell": 1}, "mean_difference": -0.532, "mean_absolute_difference_as_percent_of_the_mean_size": 29.3, "mean_absolute_difference_in_changes_between_members_as_percent_of_their_mean_size": 18.0}, "RPBE against HSE06": {"on_each_member's_sign": {"agree": 4, "disagree": 0}, "on_each_pair's_order": {"agree": 4, "disagree": 1, "too_close_to_tell": 1}, "mean_difference": 0.293, "mean_absolute_difference_as_percent_of_the_mean_size": 16.1, "mean_absolute_difference_in_changes_between_members_as_percent_of_their_mean_size": 64.0}}}]}